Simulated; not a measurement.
{"formula": "NaGe2N3", "space_group": "Cmc2_1", "property": "Pockels effect", "method": {"name": "r²SCAN perturbation theory for χ⁽²⁾, the Raman tensors, the Born charges and the vibrations at Γ, in a clamped cell at 0 K and at low optical frequency", "program": "The DFT code, with our own scripts for combining those by Veithen, Gonze and Ghosez's formula", "known_error": "In our tests on ten bulk crystals with gaps over 1.5 eV in r²SCAN, a main entry was typically 16% from the measured one and 0.6 to 1.3 times it, but three or four times off against films of AlN and GaN, and other entries were rougher."}, "notes": ["r is in Voigt's notation, with x, y and z along a, b and c. Symmetry gives the entries that aren't listed, and all change sign in the inverted crystal.", "Each largest value is over all polarisations of the light and directions of the field. The field's sense, which isn't given, is the one that makes r positive, and its parts' signs follow that.", "A field E changes the refractive index n by −n³rE/2.", "The remaining notes are on the crystal's structure and ground state.", "The gap in r²SCAN is typically 20 to 30% too narrow, by our tests."], "values": {"largest_r_pm_per_V": 0.74, "largest_n3r_pm_per_V": 8.01, "largest_n3r_over_the_permittivity_along_the_field_pm_per_V": 0.84, "of_the_largest_r": {"light_polarised": "along a", "field": "along c", "electrons_part_pm_per_V": 0.82, "ions_part_pm_per_V": -0.08, "clamped_permittivity_along_the_field": 9.49, "vibrations_that_give_most": [{"frequency_cm-1": 523, "part_pm_per_V": -0.38, "kinetic_energy": "72% on N and 27% on Ge"}, {"frequency_cm-1": 359, "part_pm_per_V": 0.23, "kinetic_energy": "56% on Ge and 44% on N"}, {"frequency_cm-1": 242, "part_pm_per_V": -0.11, "kinetic_energy": "51% on Na, 26% on N and 23% on Ge"}]}, "r_pm_per_V": {"r13": -0.74, "r23": -0.73, "r33": 0.66, "r51": -0.64, "r42": -0.38}, "electrons_parts_pm_per_V": {"r13": -0.82, "r23": -0.43, "r33": 0.93, "r51": -0.88, "r42": -0.43}, "ions_parts_pm_per_V": {"r13": 0.08, "r23": -0.29, "r33": -0.27, "r51": 0.24, "r42": 0.05}, "refractive_indices_for_light_polarised": {"along a": 2.212, "along b": 2.123, "along c": 2.144}}, "structure": {"cell": {"a": 9.873, "b": 5.778, "c": 5.124}, "sites": [["Na", "4a", 0, 0.1623, 0], ["Ge", "8b", 0.1681, 0.3434, 0.4676], ["N", "4a", 0, 0.243, 0.5371], ["N", "8b", 0.2091, 0.3679, 0.1125]], "relaxed_in": "r²SCAN", "starting_structure": "a calculated one from the Materials Project"}, "ground_state": {"method": "r²SCAN", "program": "dft", "energy_above_hull_meV_per_atom": 0, "magnetic_order": "none"}, "notes_on_the_results": {"notes": ["The electrons' response keeps r²SCAN's own gap, which is about 3.2 eV on its k-mesh, though a mesh can miss the band edges. The cell is clamped, as above its acoustic resonances, so the part that a piezoelectric strain adds is left out.", "The product n³r is largest for about the same light and field as r.", "The ratio of n³r to the clamped permittivity along the field is largest for about the same light and field as r."]}, "run_times": {"this_property": ["r²SCAN DFPT Raman tensors and χ⁽²⁾ with their ground state (12 atoms, 3×3×3 k-mesh, 80-point k-mesh for the density and further k-points of its own for the field's response): 77 s on 16 vCPUs (AMD EPYC).", "r²SCAN DFPT Γ-point phonons, permittivity and Born charges with their ground state (12 atoms, 72 k-points, further k-points of its own for the field's response): 3.6 min on 4 vCPUs (AMD EPYC 7571).", "Together these used 35 vCPU-minutes."]}}